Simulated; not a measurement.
{"formula": "TaMnRuGe", "space_group": "F-43m", "property": "Bader charges", "method": {"name": "r²SCAN, with Bader's analysis of the density", "program": "our DFT code", "known_error": "In our tests on over 100 crystals, our DFT code's and VASP's mean charges of an element differed by 0.01 e in the median, and by about 0.3 e at most, in perchlorates, where our DFT code's match a calculation with all the electrons."}, "notes": ["A Bader charge is not an oxidation state: in a salt it's usually smaller, and in an alloy it also counts how the atoms share the space.", "Our own script averages the atoms' charges, and gives any maximum of the density on a bond between two like atoms of a non-metal or metalloid to those atoms.", "The values leave out spin–orbit coupling.", "The remaining notes are on the crystal's structure and ground state.", "In an intermetallic compound, boride, carbide or silicide of a transition metal, the gap in r²SCAN can be too wide as well as too narrow."], "values": {"mean_charges_e": {"Ta": 1.19, "Mn": -0.05, "Ru": -0.99, "Ge": -0.14}, "mean_basin_volumes_Å3": {"Ta": 12.9, "Mn": 11.7, "Ru": 16.6, "Ge": 13.9}}, "structure": {"cell": {"a": 6.038}, "sites": [["Ta", "4a", 0, 0, 0], ["Mn", "4c", 0.25, 0.25, 0.25], ["Ru", "4d", 0.75, 0.75, 0.75], ["Ge", "4b", 0.5, 0.5, 0.5]], "relaxed_in": "r²SCAN", "starting_structure": "a calculated one from the Open Quantum Materials Database"}, "ground_state": {"method": "r²SCAN", "program": "our DFT code", "energy_above_hull_meV_per_atom": 96, "magnetic_order": "none"}, "run_times": {"this_property": ["Our DFT code, r²SCAN single point with Bader charges (4 atoms, 16×16×16 k-mesh): 17 s on 4 vCPUs (AMD EPYC)."]}}